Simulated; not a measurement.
{"material": "amorphous Al₆₁La₂₈Zr₁₁ oxide", "family": "amorphous high-κ oxides", "design": {"base": "Al", "second": "La", "second_percent": 28, "third": "Zr", "third_percent": 11, "fourth": null, "fourth_percent": 0, "nitrogen": 0}, "nominal_atomic_percent": {"Al": 23.87, "La": 10.96, "O": 60.86, "Zr": 4.31}, "method": "One cell of this glass, which learned potentials quenched from the melt and DFT then relaxed. One cell's values scatter about the glass's. Springs kept the hot anions from pairing. So fast a quench leaves more disorder than a real glass has, and the composition may really crystallise or unmix. VASP then calculated the cells in r²SCAN+rVV10 at one k-point, without spin. A cell counts as relaxed if no force is over 0.15 eV/Å. A learned potential proposes how the ions follow a strain or a field, and directions in which it slides are pinned. That can leave one cell's modulus a fifth too high. The moduli are Voigt's averages, an upper bound. Neighbours are counted within 1.32 times the cation's usual distance to its three nearest anions, and their means are over the cations. The mean bond length averages each kind of bond's median. The formation energy is from the elements' crystals and molecules, whose runs had their own cutoff and k-meshes, with no correction. The electrons' responses are plain r²SCAN's. The spectrum is of independent electrons on a finer mesh, with the empty bands raised by HSE06's shift. Tauc's line is fitted where α is 30,000 to 200,000 per cm, and no gap is given where it ends well below the cells' lowest transitions. The index is at 633 nm, from ε∞ in a finite field, with that spectrum's dispersion.", "check_against_measurements": {"summary": "Against measurements on dense films and bulk glasses of oxides and oxynitrides, this method's mean error, and its root-mean-square error in a change, were: density 1% low and 5% (45 cases); Young's modulus 18% low and 21% (29 cases); index 1% high and 3% (34 cases); dielectric constant κ 3% low and 37% (76 cases); Tauc gap 13% low and 23% (31 cases, and 1 with no value). Over amorphous materials of all sorts, they were 1% high and 2% for 50 bond lengths, and 1% high and 13% for 53 coordination numbers. No formation energy or thermal conductivity was compared.", "properties": {"density": {"bar": "met", "least_change_taken_as_resolved": "12%"}, "Young's modulus": {"bar": "missed, with an error in a change of 21% (23% among films), against a bar of 11% and 64% for predicting no change", "least_change_taken_as_resolved": "26%"}, "refractive index": {"bar": "missed, with an error in a change of 4.1% among films, against a bar of 3.5% and 19% for predicting no change", "least_change_taken_as_resolved": "7%"}, "dielectric constant κ": {"bar": "missed, with an error in a change of 37% (45% among films), against a bar of 15% and 90% for predicting no change", "least_change_taken_as_resolved": "57%"}, "Tauc gap": {"bar": "missed, with an error in a change of 23%, against a bar of 9% and 39% for predicting no change", "least_change_taken_as_resolved": "26%"}, "mean bond length": {"bar": "missed, with an error in a change of 2.7% among films, against a bar of 2% and 22% for predicting no change", "least_change_taken_as_resolved": "4%"}, "mean coordination number": {"bar": "missed, with an error in a change of 13% (15% among films), against a bar of 10% and 69% for predicting no change", "least_change_taken_as_resolved": "17%"}}}, "atoms_in_the_cell": {"Al": 24, "La": 10, "O": 61, "Zr": 5}, "density_g_per_cm3": 4.475, "youngs_modulus_gpa": 103.795, "mean_coordination": 5.487, "mean_bond_length_angstrom": 2.128, "formation_energy_ev_per_atom": -3.441, "bulk_modulus_gpa": 112.025, "shear_modulus_gpa": 38.569, "failures": [], "structure_from_the_learned_potential": {"cubic_cell_side_angstrom": 10.91, "positions_angstrom": {"Al": [[2.086, 2.272, 7.729], [10.124, 1.079, 9.095], [1.371, 3.769, 10.009], [3.779, 2.257, 0.259], [0.886, 1.073, 0.636], [9.308, 9.594, 6.126], [6.511, 1.211, 2.898], [3.651, 10.527, 8.032], [2.128, 1.697, 4.871], [2.819, 4.903, 1.501], [8.051, 1.521, 5.514], [0.584, 6.869, 2.033], [4.435, 3.003, 3.312], [8.777, 1.849, 0.765], [8.148, 5.318, 8.366], [0.695, 10.644, 6.909], [5.109, 10.54, 10.446], [6.791, 7.797, 10.553], [2.281, 9.358, 5.296], [6.639, 10.79, 7.726], [4.242, 3.941, 6.23], [2.168, 5.664, 7.606], [8.197, 7.965, 7.826], [7.183, 9.806, 1.721]], "La": [[6.125, 4.732, 1.054], [3.213, 7.525, 10.8], [10.154, 8.798, 10.353], [3.844, 6.91, 3.877], [10.226, 3.802, 2.979], [10.577, 10.402, 3.248], [7.181, 5.017, 5.281], [10.596, 3.621, 6.394], [6.221, 9.443, 4.813], [4.801, 7.381, 7.628]], "O": [[3.193, 1.202, 8.512], [6.673, 1.032, 4.607], [4.182, 0.601, 0.68], [10.856, 7.919, 3.284], [3.613, 3.358, 1.751], [1.862, 10.804, 4.297], [10.364, 1.642, 1.574], [6.217, 9.373, 0.297], [7.68, 6.656, 0.654], [9.18, 0.214, 5.203], [7.959, 8.519, 9.444], [9.773, 8.024, 7.112], [3.36, 8.626, 2.038], [2.659, 7.034, 8.555], [0.871, 7.687, 0.524], [7.437, 4.4, 9.709], [8.799, 8.424, 4.724], [9.738, 5.682, 4.667], [5.432, 6.948, 9.887], [2.384, 5.037, 10.765], [3.631, 5.531, 6.624], [8.96, 9.173, 1.514], [4.226, 5.957, 1.698], [0.685, 5.727, 6.656], [5.638, 10.609, 2.655], [3.594, 1.582, 3.79], [0.334, 2.35, 8.613], [1.104, 1.341, 6.433], [7.775, 0.695, 1.739], [7.656, 9.495, 6.999], [5.124, 10.136, 7.088], [7.399, 5.674, 3.159], [0.038, 0.114, 10.339], [1.648, 5.587, 2.612], [1.597, 10.885, 1.759], [2.97, 2.761, 6.176], [0.843, 2.765, 4.237], [2.024, 4.026, 8.344], [7.433, 1.382, 7.214], [4.743, 4.227, 4.536], [10.786, 4.042, 10.845], [8.393, 3.537, 1.198], [4.013, 9.547, 9.469], [1.95, 7.631, 5.144], [9.949, 6.011, 1.763], [3.895, 9.346, 4.518], [2.008, 2.284, 10.851], [5.99, 2.801, 2.544], [2.316, 9.877, 7.041], [6.884, 8.417, 2.808], [10.138, 10.66, 7.868], [0.204, 9.506, 5.627], [8.653, 1.672, 9.909], [5.621, 7.176, 5.359], [6.093, 0.558, 9.271], [7.245, 6.539, 7.488], [5.173, 2.965, 10.311], [5.63, 3.59, 7.292], [9.406, 6.168, 9.241], [8.745, 2.992, 4.826], [8.525, 4.108, 7.226]], "Zr": [[6.571, 2.681, 8.818], [8.566, 7.307, 2.9], [10.827, 7.22, 5.423], [9.203, 5.137, 0.05], [3.439, 10.485, 2.664]]}}, "structure_relaxed_by_dft": {"cubic_cell_side_angstrom": 10.878, "positions_angstrom": {"Al": [[2.092, 2.268, 7.697], [10.084, 1.094, 9.052], [1.362, 3.756, 9.963], [3.773, 2.253, 0.255], [0.886, 1.079, 0.633], [9.285, 9.579, 6.116], [6.49, 1.207, 2.889], [3.639, 10.486, 8.026], [2.12, 1.694, 4.85], [2.805, 4.889, 1.491], [8.014, 1.52, 5.499], [0.587, 6.86, 2.026], [4.42, 2.997, 3.291], [8.742, 1.843, 0.756], [8.125, 5.285, 8.347], [0.7, 10.613, 6.898], [5.094, 10.512, 10.439], [6.776, 7.773, 10.528], [2.278, 9.321, 5.287], [6.627, 10.738, 7.73], [4.229, 3.939, 6.195], [2.155, 5.66, 7.575], [8.189, 7.927, 7.8], [7.158, 9.771, 1.724]], "La": [[6.108, 4.728, 1.044], [3.209, 7.497, 10.773], [10.133, 8.783, 10.285], [3.835, 6.869, 3.875], [10.159, 3.795, 2.981], [10.544, 10.373, 3.231], [7.161, 5.009, 5.263], [10.57, 3.616, 6.38], [6.221, 9.403, 4.808], [4.796, 7.344, 7.598]], "O": [[3.194, 1.2, 8.489], [6.628, 1.045, 4.602], [4.177, 0.606, 0.707], [10.824, 7.904, 3.275], [3.594, 3.349, 1.739], [1.869, 10.769, 4.292], [10.325, 1.631, 1.569], [6.187, 9.331, 0.308], [7.678, 6.652, 0.663], [9.137, 0.212, 5.168], [7.918, 8.506, 9.406], [9.765, 8.015, 7.104], [3.309, 8.594, 2.047], [2.653, 7.028, 8.518], [0.857, 7.679, 0.513], [7.416, 4.389, 9.695], [8.78, 8.395, 4.721], [9.689, 5.672, 4.654], [5.429, 6.911, 9.854], [2.367, 5.033, 10.724], [3.6, 5.529, 6.565], [8.932, 9.141, 1.506], [4.215, 5.943, 1.69], [0.658, 5.719, 6.656], [5.634, 10.565, 2.65], [3.586, 1.576, 3.777], [0.339, 2.358, 8.581], [1.102, 1.34, 6.41], [7.75, 0.686, 1.727], [7.638, 9.459, 6.978], [5.115, 10.053, 7.104], [7.373, 5.636, 3.131], [0.041, 0.129, 10.292], [1.658, 5.592, 2.612], [1.592, 10.866, 1.761], [2.966, 2.755, 6.146], [0.836, 2.761, 4.217], [2.036, 4.023, 8.305], [7.405, 1.359, 7.197], [4.728, 4.231, 4.501], [10.75, 4.015, 10.809], [8.365, 3.526, 1.196], [3.978, 9.524, 9.48], [1.944, 7.598, 5.133], [9.933, 5.989, 1.765], [3.897, 9.304, 4.524], [2.008, 2.279, 10.811], [5.967, 2.787, 2.515], [2.31, 9.838, 7.033], [6.862, 8.38, 2.807], [10.092, 10.641, 7.827], [0.212, 9.484, 5.607], [8.618, 1.684, 9.868], [5.634, 7.137, 5.344], [6.079, 0.548, 9.263], [7.244, 6.502, 7.45], [5.158, 2.957, 10.267], [5.624, 3.615, 7.246], [9.374, 6.162, 9.208], [8.714, 2.988, 4.814], [8.492, 4.028, 7.255]], "Zr": [[6.568, 2.68, 8.777], [8.546, 7.278, 2.888], [10.789, 7.211, 5.409], [9.18, 5.125, 0.051], [3.427, 10.455, 2.666]]}}, "run_times": ["melt and quench on the learned potential PET-MAD-S 1.6 (with VASP's single points, to correct its pressure), 6 runs (97 to 102 atoms): 5,847 to 7,440 s each on 4 vCPUs (AMD EPYC).", "r²SCAN+rVV10 relaxation in VASP, 6 runs (97 to 102 atoms): 411 to 1,992 s each on 16 vCPUs (AMD EPYC, Intel Xeon).", "r²SCAN response to a field in VASP, 4 runs (97 to 102 atoms): 988 to 3,258 s each on 16 vCPUs (AMD EPYC, Intel Xeon).", "r²SCAN+rVV10 force constants in VASP, 4 runs (97 to 102 atoms): 850 to 1,097 s each on 16 vCPUs (AMD EPYC, Intel Xeon).", "r²SCAN+rVV10 elastic constants in VASP, 6 runs (97 to 102 atoms): 758 to 1,566 s each on 16 vCPUs (AMD EPYC, Intel Xeon).", "HSE06 levels in VASP, 4 runs (97 to 102 atoms): 271 to 574 s each on 16 vCPUs (AMD EPYC).", "r²SCAN optical spectrum in VASP, 4 runs (97 to 102 atoms): 503 to 1,122 s each on 16 vCPUs (AMD EPYC, Intel Xeon)."]}